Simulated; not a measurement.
{"formula": "Sc6Ni5", "space_group": "Immm", "property": "relaxed structure and formation energy", "method": {"name": "r²SCAN", "program": "dft", "known_error": "On alloys and other crystals with few anions or none in our tests, it missed measured formation enthalpies by 0.05 eV per atom and volumes by 1.5% on average. Its competing phases and elements may have used any of our builds. Put on one zero, their energies agreed within 0.13 meV per atom in nine of ten, but about one magnetic run in fifty ended in another state."}, "notes": ["A learned potential took the relaxation's first steps, and DFT finished it. No distortion of lower symmetry was looked for, except any that an order of spins or orbitals brings, so the crystal may be unstable against one.", "The hull is built from a list of measured and predicted phases of these elements, in the same method. Most of those were relaxed by a learned potential and then loosely by DFT, which in a few left the potential's cell as it was.", "In our tests the cohesive energies of 22 transition metals missed by 0.4 eV per atom on average, and a compound carries its elements' errors in proportion.", "The states at the Fermi level are averaged over about 0.1 eV.", "A label such as Sc1 counts that element's sites, in the structure's order.", "The formation energy is relative to hcp Sc (ferromagnetic in r²SCAN, unlike the real metal; the moments lower that metal by about 40 meV per Sc atom) and ferromagnetic fcc Ni.", "Our list of phases has no other structure of this formula, so none was compared."], "values": {"formation_energy_eV_per_atom": -0.399, "energy_above_hull_meV_per_atom": 31, "cohesive_energy_eV_per_atom": 4.71, "band_gap_eV": 0.0, "states_at_fermi_level_per_eV_per_atom": 0.67, "unenhanced_sommerfeld_coefficient_mJ_per_K2_per_mol_of_atoms": 1.58, "density_g_per_cm3": 5.08, "volume_Å3_per_atom": 16.74, "magnetic_order": "none", "dimensions_of_bonding": 3, "is_polar": false, "nearest_neighbours_Å": {"Sc–Ni": 2.64}, "neighbours": {"Sc1": "6 Ni (4 at 2.71 and 2 at 2.83 Å) and 6 Sc (4 at 3.09, 1 at 3.14 and 1 at 3.19 Å)", "Sc2": "7 Ni at 2.64 to 2.74 Å and 6 Sc at 3.09 to 3.21 Å", "Ni1": "8 Sc at 2.71 Å and 4 Ni at 3.10 Å", "Ni2": "8 Sc (2 at 2.71, 4 at 2.72 and 2 at 2.74 Å) and 6 Ni (2 at 3.02, 2 at 3.10 and 2 at 3.17 Å)", "Ni3": "8 Sc (2 at 2.64, 4 at 2.70 and 2 at 2.83 Å) and 4 Ni (2 at 3.02 and 2 at 3.17 Å)"}, "lowest_mixture_of_other_formulas": [{"formula": "ScNi", "space_group": "Pm-3m", "share_of_atoms": 0.727, "formation_energy_eV_per_atom": -0.466, "structure_is_from": "the Materials Project"}, {"formula": "Sc2Ni", "space_group": "Pnma", "share_of_atoms": 0.273, "formation_energy_eV_per_atom": -0.337, "structure_is_by_analogy": true}], "energy_above_that_mixture_meV_per_atom": 31}, "structure": {"cell": {"a": 4.388, "b": 6.329, "c": 13.263}, "sites": [["Sc", "4g", 0, 0.2523, 0], ["Sc", "8l", 0, 0.2463, 0.3356], ["Ni", "2b", 0, 0.5, 0.5], ["Ni", "4i", 0, 0, 0.1655], ["Ni", "4j", 0.5, 0, 0.3221]], "relaxed_in": "r²SCAN", "before_relaxation": {"source": "a calculated one from the Alexandria database", "space_group": "Immm", "cell": {"a": 4.461, "b": 6.285, "c": 13.416}, "sites": [["Sc", "4g", 0, 0.251, 0], ["Sc", "8l", 0, 0.2475, 0.336], ["Ni", "2b", 0, 0.5, 0.5], ["Ni", "4i", 0, 0, 0.1676], ["Ni", "4j", 0.5, 0, 0.3245]]}}, "notes_on_the_results": {"notes": ["The relaxed crystal is itself among the listed phases, one from Alexandria.", "No lower state came from starting with parallel or opposed spins."]}, "run_times": {"relaxation_and_ground_state": ["The learned potential PET-OMat, first guess at the structure, which DFT may not use (11 atoms): 10 s on 4 vCPUs (Intel Xeon).", "r²SCAN single point, 2 runs (11 atoms): 14 s (48 k-points, spin-polarised) and 22 s (480 k-points) on 4 vCPUs (Intel Xeon 6975P-C).", "r²SCAN relaxation (11 atoms, 192 k-points, 5 steps): 23 s on 4 vCPUs (AMD EPYC 9R45).", "r²SCAN relaxation (11 atoms, 480 k-points, 5 steps): 14 s on 16 vCPUs (AMD EPYC).", "r²SCAN single point, 7 runs (11 atoms, light settings): from 12 s (200 k-points) to 29 s (200 k-points, spin-polarised) on 4 vCPUs (AMD EPYC), summing to 2.6 min.", "r²SCAN single point, 4 runs (22 atoms, spin-polarised, light settings): from 28 s (100 k-points) to 42 s (120 k-points) on 16 vCPUs (AMD EPYC), summing to 2.2 min.", "r²SCAN single point with band energies (11 atoms, 243 k-points, bands at 220 k-points): 3 s on one H100 GPU.", "Together these used 54 vCPU-minutes and 3 s of an H100."]}}